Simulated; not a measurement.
{"formula": "CeIrSi2", "space_group": "Cmcm", "property": "phonon-limited electrical resistivity", "method": {"name": "An attempt at harmonic phonons and their coupling to each spin's electrons by linear response in PBEsol, without spin–orbit coupling", "program": "dft", "known_error": "It leaves out magnons and disorder of the spins, and in our tests it gave 0.24 to 0.79 times the measured resistivities of seven magnets that are ordered at 300 K, and Fe's current a polarisation of 21%, against 77% measured in a film (arXiv:2412.20531), but no crystal in those tests has f electrons among its bands."}, "notes": ["It's in PBEsol since we don't run r²SCAN's linear response on magnets.", "The remaining notes are on the crystal's structure and ground state.", "r²SCAN leaves the 4f electron of trivalent Ce at the Fermi level, which can make an insulator a metal. A partly filled 4f shell has several states in r²SCAN, and a calculation can end in one that is up to 0.1 eV per atom above the lowest.", "r²SCAN can give a metal moments that are too large, or that the real one lacks, and can choose the wrong order."], "values": {"resistivity_300K_microohm_cm": null}, "structure": {"cell": {"a": 4.221, "b": 16.814, "c": 4.188}, "sites": [["Ce", "4c", 0, 0.1068, 0.25], ["Ir", "4c", 0, 0.3222, 0.25], ["Si", "4c", 0, 0.4625, 0.25], ["Si", "4c", 0, 0.7503, 0.25]], "relaxed_in": "r²SCAN", "starting_structure": "a calculated one from the Materials Project"}, "ground_state": {"method": "r²SCAN", "program": "dft", "energy_above_hull_meV_per_atom": 8, "magnetic_order": "antiferromagnetic"}, "notes_on_the_results": {"notes": ["No value is given. PBEsol loses its moments, so the response would be of another state than the ground state's. Either state may be the real one. PBEsol treats the f electrons of Ce as ordinary band electrons, which is wrong where they are nearly localised."]}, "run_times": {"this_property": ["PBEsol single point, 3 runs (8 atoms): from 7 s (64 k-points, spin-polarised) to 36 s (576 k-points, spin-polarised) on 4 vCPUs, summing to 53 s.", "PBEsol relaxation (8 atoms, 280 k-points, 6 steps): 16 s on 4 vCPUs (AMD EPYC).", "Together these used 4.6 vCPU-minutes."]}}